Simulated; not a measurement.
{"formula": "CsAuSb2", "space_group": "C2/m", "property": "band gap", "method": {"name": "HSE06, without phonons or spin–orbit coupling, but for the values that name the coupling", "program": "dft", "known_error": "In our tests HSE06 closed several narrow gaps, of up to 0.3 eV, and an optical one of 0.75 eV. A zero can also be false where the real crystal has a lower symmetry."}, "notes": ["The change that spin–orbit coupling makes to the gap is from HSE06 made self-consistent with it.", "A gap that the coupling opens usually lies between inverted bands."], "caution": "The crystal's structure or ground state is in some doubt; see the notes after the results.", "structure": {"cell": {"a": 11.98, "b": 4.235, "c": 5.783, "beta": 95}, "sites": [["Cs", "2a", 0, 0, 0], ["Au", "2d", 0, 0.5, 0.5], ["Sb", "4i", 0.2839, 0, 0.3547]], "relaxed_in": "r²SCAN+rVV10", "starting_structure": "a calculated one from the Alexandria database"}, "values": {"band_gap_eV": 0.0, "band_gap_with_spin_orbit_eV": 0.06}, "ground_state": {"method": "r²SCAN+rVV10", "program": "dft", "energy_above_hull_meV_per_atom": 26, "band_gap_eV": 0.0, "band_gap_with_spin_orbit_eV": 0.0, "magnetic_order": "none"}, "notes_on_the_results": {"notes": ["The bands touch, cross or nearly do, so any gap is under 0.05 eV.", "The band edges aren't followed once the gap has closed, so how far the bands overlap or have crossed is unknown.", "The remaining notes are on the crystal's structure and ground state.", "The crystal lies 26 meV per atom above another structure of this formula, one built by analogy with a form of CsAuSn₂, in space group Pmma.", "The ground state's bands, in r²SCAN+rVV10, touch or overlap only slightly, and that functional can close a real gap."]}, "run_times": {"this_property": ["HSE06 single point with band energies (4 atoms, 135 k-points, bands at 5 k-points): 24 s on 16 vCPUs (Intel Xeon).", "HSE06+SOC single point with band energies, 2 runs (4 atoms, 135 k-points): 63 s (bands at 2 k-points) and 2.1 min (bands at 5 k-points) on 16 vCPUs.", "Together these used 56 vCPU-minutes."]}}